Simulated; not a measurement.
{"formula": "KBS2", "space_group": "R-3c", "property": "lattice thermal conductivity", "of": {"temperature_K": 300}, "method": {"name": "the phonons' Boltzmann equation with three-phonon, four-phonon and isotope scattering, and wave-like tunnelling between branches, on forces from r²SCAN", "program": "The DFT code, phono3py 4.13 and FourPhonon 1.3, with our own scripts for the force constants", "known_error": "In our tests near 300 K, some in PBEsol, crystals that were too anharmonic for this method or had imaginary modes came out at 0.3 to 4 times the measured value."}, "notes": ["An element's sites are numbered in the order in which the structure lists them.", "Wavevectors q are in the reciprocal axes of the conventional cell. After ≡ comes the shortest equivalent one.", "The remaining notes are on the crystal's structure and ground state.", "The gap in r²SCAN is typically 20 to 30% too narrow, by our tests."], "caution": "Some of these results are doubtful; see the notes after them.", "structure": {"cell": {"a": 15.622, "c": 8.484}, "sites": [["K", "18e", 0.4509, 0, 0.25], ["B", "18e", 0.1152, 0, 0.25], ["S", "18e", 0.2285, 0, 0.25], ["S", "18e", 0.8806, 0, 0.25]], "relaxed_in": "r²SCAN", "starting_structure": "a measured one from the Crystallography Open Database"}, "values": {"conductivity_W_per_m_K": null}, "ground_state": {"method": "r²SCAN", "program": "dft", "energy_above_hull_meV_per_atom": 0, "magnetic_order": "none"}, "notes_on_the_results": {"notes": ["The conductivity isn't settled, since the calculation gives its phonons a mean width of 12.9% of their frequencies, which is too wide for the method, whose limit is 8%. That width may be the method's error, since the crystal has stiff bonds, with phonons up to 950 cm⁻¹, and where such bonds swing, as in a molecular ion, this method can overstate four-phonon scattering. Without four-phonon scattering, whose calculated rates are unsure once they are so high, the mean width would be 3.8%. The fitted force constants give no imaginary phonon.", "The solution itself came to 0.35 W/(m K), as a mean over directions. That and the figures below may be far off, and count as no values. In our tests, crystals that were too anharmonic mostly came out at 0.4 to 0.9 times their measured conductivities, but CuI at 4 times. The force constants were fitted to the forces in 58 randomly displaced supercells, with Born charges found by perturbation theory with r²SCAN.", "By direction, the solution came to 0.39 W/(m K) in the plane of a and b, and 0.28 along c.", "The heat capacity is 1.33 MJ/(m³ K). In displacements as large as classical thermal motion's, the cubic forces are 18% of the harmonic ones. The strongest bonds set that figure, which says little of a loosely held atom. Over all the modes, most of which carry little heat, the phonons' widths are on average 12.9% of their frequencies, and would be 3.8% without four-phonon scattering. Four-phonon collisions make 47% of the scattering of those that carry the heat.", "Half of the heat is carried by phonons below 43 cm⁻¹, and nine tenths below 118, in a spectrum that reaches 950 and whose widest gap runs from 479 to 783. Half is carried by free paths of over 1.3 nm, in modes that hold 2.0% of the heat capacity. Half is carried by phonons that are faster than 1.4 km/s, and half by those that live longer than 0.97 ps. These medians follow whichever modes still carry the heat, so more scattering can raise them.", "By frequency, in steps of 20 cm⁻¹ from zero, the shares of the heat are 17, 31, 7, 16, 13, 7, 3 and 4%, with 2% above 160. By branch, counted from the lowest at each wavevector, the first 6 carry 15, 19, 14, 2, 1 and 1%, and the other 66 together 48%.", "These are the 8 modes with the largest shares of the heat on this mesh of 189 wavevectors, each with its number of equivalent wavevectors, its frequency, speed and lifetime, and their joint share: branch 2 at q = (1/3, 0, 1/7), ×6, 21 cm⁻¹, 2.1 km/s, 4.3 ps, 5.7%; branch 3 at q = (0, 1/3, 1/7), ×6, 37 cm⁻¹, 3.0 km/s, 1.7 ps, 4.5%; branch 3 at q = (0, 0, 1/7), ×2, 17 cm⁻¹, 3.0 km/s, 5.5 ps, 3.8%; branch 3 at q = (1/3, 0, 0), ×6, 32 cm⁻¹, 3.3 km/s, 0.94 ps, 3.7%; branch 1 at q = (1/3, 0, 1/7), ×6, 19 cm⁻¹, 1.8 km/s, 3.5 ps, 3.4%; branch 2 at q = (1/3, 0, 2/7), ×6, 27 cm⁻¹, 1.8 km/s, 3.7 ps, 2.7%; branch 2 at q = (1/3, 1/3, 0), ×6, 28 cm⁻¹, 1.8 km/s, 2.8 ps, 2.3%; branch 1 at q = (0, 1/3, 1/7), ×6, 17 cm⁻¹, 1.8 km/s, 2.2 ps, 2.0%. The modes nearest Γ also stand for the longer waves that the mesh misses, so their shares, and those of the lowest frequencies, depend on the mesh. The four-phonon rates are sampled at random, so the lifetime and share of a mode that is scattered mostly that way can be far off.", "It would be 68% higher without four-phonon scattering, 1% higher with one isotope of each element, and 1% higher by relaxation times. Tunnelling between modes gives 65% of it, or 0.23 W/(m K), which is left out of the shares of the heat above. Our own correction for the longest sound waves, which phono3py's mesh samples poorly, gives 4% of the conductivity. In grains of 100 nm, whose walls scatter every phonon, it is 0.35 W/(m K), or 100% as much. That includes 0.23 W/(m K) of tunnelling, which was calculated again with the walls' scattering added to the modes' widths. Of the heat in those grains, tunnelling aside, half is carried below 50 cm⁻¹ and nine tenths below 121, and the lowest three branches carry 47%. With tunnelling, the conductivity within such a grain is 0.39 W/(m K) along a, 0.39 along b and 0.27 along c. Tunnelling isn't calculated again for the mean values without four-phonon scattering and with one isotope of each element, but is held at 0.23 W/(m K).", "By the fitted force constants, the lowest optical mode at Γ is 39 cm⁻¹, with 67% of its kinetic energy on S (60% on S2), 20% on K and 13% on B; and the lowest mode of the waves that double the cell, at q = (0, 1/2, 1) ≡ (1/2, 1/2, 0), is 27 cm⁻¹, moving the atoms mostly along c, with 65% of its kinetic energy on S (41% on S2 and 25% on S1) and 30% on K. Under 40 cm⁻¹ the fit can be off by tens of cm⁻¹, and can hide a weak instability. A mode can be low because its atoms are heavy, so these shares needn't show which atom is held most loosely.", "At 300 K its phonons are strongly damped. Heat then also shifts their frequencies, which is left out, and can change the value by a third or more. The widths and the four-phonon share may be too high, and the conductivity too low, since the crystal has stiff bonds, with phonons up to 950 cm⁻¹, and where such bonds swing, as in a molecular ion, this method can overstate four-phonon scattering.", "A separate calculation of its harmonic spectrum, by frozen waves, found no imaginary mode at its own wavevectors."]}, "run_times": {"this_property": ["Drawing of randomly displaced supercells: 2 s on 4 vCPUs (AMD EPYC).", "r²SCAN single point, 62 runs: from 9 s (120 atoms, 1 k-point) to 54 s (120 atoms, 12 k-points) on 16 vCPUs, summing to 18 min.", "r²SCAN DFPT permittivity and Born charges with their ground state (24 atoms, 3×3×3 k-mesh, further k-points of its own for the field's response): 23 s on 16 vCPUs (AMD EPYC).", "phono3py and FourPhonon, phonon Boltzmann transport with three-phonon scattering and randomly sampled four-phonon processes, after a fit of force constants to given forces (24 atoms, 189 three-phonon q-points): 3.1 min on 16 vCPUs (AMD EPYC).", "Together these used 5.8 vCPU-hours."]}}